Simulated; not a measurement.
{"formula": "Ga(SeH)Se", "space_group": "Pna2_1", "property": "refractive index and optical absorption", "method": {"name": "r²SCAN by independent particles, moved to HSE06's gap, without excitons, local fields, phonons or spin–orbit coupling", "program": "dft", "known_error": "In our tests on 54 crystals with direct gaps over 1.2 eV, it missed the refractive index measured below the gap by 3% on average, while Abbe numbers were about a quarter too high, and absorption near the edge was often only half the measured."}, "notes": ["The onsets share the error of HSE06's gap. In our tests on 150 semiconductors to which it gave 1 to 4 eV, HSE06 missed the measured gap by 0.3 eV on average, and was up to about 1 eV too narrow in ionic ones.", "The remaining notes are on the crystal's structure and ground state.", "The gap in r²SCAN is typically 20 to 30% too narrow, by our tests."], "structure": {"cell": {"a": 6.831, "b": 8.346, "c": 6.346}, "sites": [["Ga", "4a", 0.0586, 0.1125, 0], ["H", "4a", 0.1288, 0.6844, 0.1639], ["Se", "4a", 0.0761, 0.1267, 0.3713], ["Se", "4a", 0.0901, 0.6306, 0.382]], "relaxed_in": "r²SCAN", "starting_structure": "a calculated one from the Alexandria database"}, "values": {"refractive_index_at_long_wavelengths": 2.33, "electronic_permittivity": 5.44, "refractive_index_at_589_nm": 2.48, "refractive_index_at_589_nm_by_polarisation": {"along a": 2.49, "along b": 2.47, "along c": 2.48}, "birefringence_at_long_wavelengths": 0.038, "birefringence_at_589_nm": 0.021, "abbe_number": 11, "onset_of_direct_absorption_at_1_per_μm_eV": 2.87, "onset_above_band_gap_eV": 0.08, "onset_of_direct_absorption_at_10_per_μm_eV": 3.5, "direct_absorption_at_589_nm_per_μm": 0, "efficiency_of_an_ideal_solar_cell_0.5_μm_thick_by_direct_absorption_percent": 6.0}, "ground_state": {"method": "r²SCAN", "program": "dft", "energy_above_hull_meV_per_atom": 13, "magnetic_order": "none"}, "notes_on_the_results": {"notes": ["Every transition is moved up by 0.50 eV, which makes the least direct gap 2.79 eV, as in HSE06. That is also its band gap.", "The transition across r²SCAN's least direct gap, at Γ, is allowed: its Kane energy 2|p|²/m is 2.78 eV, as a mean over polarisations (8.3 along a, 0.00 along b and 0.00 along c).", "Some polarisation reaches 1 per μm at 2.80 eV, and at 3.56 eV all of them do, a spread of 0.76 eV. By axis, it is first reached at 2.80 eV along a, 3.26 eV along b and 3.56 eV along c.", "Up to 10 eV, the mean ε₂, smoothed by 0.1 eV, has peaks of 3.8 at 4.0 eV, 9.1 at 5.2 eV and 8.3 at 6.7 eV.", "Sunlight (AM1.5G) offers 3.2 mA/cm² above the band gap of 2.79 eV, of which a film 500 nm thick on a mirror, with no reflection at its front, absorbs 2.6. With only the radiative loss of a perfect absorber with that gap, a film's efficiency would be 6.0%."]}, "run_times": {"this_property": ["HSE06 single point with band energies (16 atoms, 36 k-points, bands at 4 k-points): 51 s on 16 vCPUs (Intel Xeon).", "r²SCAN single point with independent-particle optics (16 atoms, 48 k-points, 24-point k-mesh for the optics, 160 bands, k·p interpolation between the k-points): 3.0 min on 4 vCPUs (Intel Xeon).", "r²SCAN single point with independent-particle optics (16 atoms, 48 k-points, 1 k-point for the optics, 27 empty bands): 77 s on 4 vCPUs (Intel Xeon).", "Together these used 31 vCPU-minutes."]}}